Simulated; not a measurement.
{"formula": "LaSc5Ag4", "space_group": "P4/mmm", "property": "relaxed structure and formation energy", "method": {"name": "r²SCAN", "program": "dft", "known_error": "On alloys and other crystals with few anions or none in our tests, it missed measured formation enthalpies by 0.05 eV per atom and volumes by 1.5% on average. Its competing phases and elements may have used any of our builds. Put on one zero, their energies agreed within 0.13 meV per atom in nine of ten, but about one magnetic run in fifty ended in another state."}, "notes": ["A learned potential took the relaxation's first steps, and DFT finished it. No distortion of lower symmetry was looked for, except any that an order of spins or orbitals brings, so the crystal may be unstable against one.", "The hull is built from a list of measured and predicted phases of these elements, in the same method. Most of those were relaxed by a learned potential and then loosely by DFT, which in a few left the potential's cell as it was.", "In our tests the cohesive energies of 22 transition metals missed by 0.4 eV per atom on average, and a compound carries its elements' errors in proportion.", "The states at the Fermi level are averaged over about 0.1 eV.", "A label such as Sc1 counts that element's sites, in the structure's order.", "The formation energy is relative to double hcp La, hcp Sc (ferromagnetic in r²SCAN, unlike the real metal; the moments lower that metal by about 40 meV per Sc atom) and fcc Ag.", "Our list of phases has no other structure of this formula, so none was compared."], "structure": {"cell": {"a": 3.42, "c": 18.929}, "sites": [["La", "1a", 0, 0, 0], ["Sc", "1d", 0.5, 0.5, 0.5], ["Sc", "2h", 0.5, 0.5, 0.1405], ["Sc", "2h", 0.5, 0.5, 0.3196], ["Ag", "2g", 0, 0, 0.228], ["Ag", "2g", 0, 0, 0.4109]], "relaxed_in": "r²SCAN", "before_relaxation": {"source": "a calculated one from the Alexandria database", "space_group": "P4/mmm", "cell": {"a": 3.408, "c": 19.139}, "sites": [["La", "1a", 0, 0, 0], ["Sc", "1d", 0.5, 0.5, 0.5], ["Sc", "2h", 0.5, 0.5, 0.1353], ["Sc", "2h", 0.5, 0.5, 0.3167], ["Ag", "2g", 0, 0, 0.225], ["Ag", "2g", 0, 0, 0.4091]]}}, "values": {"formation_energy_eV_per_atom": -0.186, "energy_above_hull_meV_per_atom": 38, "cohesive_energy_eV_per_atom": 3.74, "band_gap_eV": 0.0, "states_at_fermi_level_per_eV_per_atom": 0.86, "unenhanced_sommerfeld_coefficient_mJ_per_K2_per_mol_of_atoms": 2.04, "density_g_per_cm3": 5.97, "volume_Å3_per_atom": 22.13, "magnetic_order": "none", "dimensions_of_bonding": 3, "is_polar": false, "nearest_neighbours_Å": {"Sc–Ag": 2.93, "La–La": 3.42}, "neighbours": {"La": "4 La at 3.42 Å and 8 Sc at 3.59 Å [cuboctahedron]", "Sc1": "8 Ag at 2.95 Å and 6 Sc (2 at 3.41 and 4 at 3.42 Å)", "Sc2": "4 Ag at 2.93 Å, 5 Sc (1 at 3.39 and 4 at 3.42 Å) and 4 La at 3.59 Å", "Sc3": "8 Ag (4 at 2.97 and 4 at 2.98 Å) and 6 Sc (1 at 3.39, 1 at 3.41 and 4 at 3.42 Å)", "Ag1": "8 Sc (4 at 2.93 and 4 at 2.98 Å) and 5 Ag (4 at 3.42 and 1 at 3.46 Å)", "Ag2": "8 Sc (4 at 2.95 and 4 at 2.97 Å) and 6 Ag (1 at 3.37, 4 at 3.42 and 1 at 3.46 Å)"}, "lowest_mixture_of_other_formulas": [{"formula": "Sc2Ag", "space_group": "Fd-3m", "share_of_atoms": 0.6, "formation_energy_eV_per_atom": -0.195, "structure_is_from": "Alexandria"}, {"formula": "ScAg", "space_group": "Pm-3m", "share_of_atoms": 0.2, "formation_energy_eV_per_atom": -0.266, "structure_is_from": "the Materials Project"}, {"formula": "LaAg", "space_group": "Pnma", "share_of_atoms": 0.2, "formation_energy_eV_per_atom": -0.268, "structure_is_by_analogy": true}], "energy_above_that_mixture_meV_per_atom": 38}, "notes_on_the_results": {"notes": ["No lower state came from starting with parallel spins."]}, "run_times": {"relaxation_and_ground_state": ["The learned potential PET-MAD, first guess at the structure, which DFT may not use (10 atoms): 14 s on 4 vCPUs (AMD EPYC).", "r²SCAN single point, 5 runs (10 atoms): from 11 s (144 k-points, light settings) to 24 s (400 k-points) on 4 vCPUs (AMD EPYC), summing to 94 s.", "r²SCAN relaxation (10 atoms, 162 k-points, 4 steps): 20 s on 4 vCPUs (AMD EPYC).", "r²SCAN relaxation (10 atoms, 400 k-points, 4 steps): 13 s on 16 vCPUs (AMD EPYC).", "r²SCAN single point with band energies (10 atoms, 256 k-points, bands at 126 k-points): 10 s on 16 vCPUs (AMD EPYC).", "Together these used 15 vCPU-minutes."]}}